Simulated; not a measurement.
{"formula": "Cs3MoCl6", "space_group": "P-31c", "property": "relaxed structure and formation energy", "method": {"name": "r²SCAN+U+rVV10 (U = 2.7 eV on Mo)", "program": "dft", "known_error": "On oxides and halides with a U in our tests, it missed measured formation enthalpies by 0.03 eV per atom and volumes by 2% on average. Its competing phases and elements may have used any of our builds. Put on one zero, their energies agreed within 0.13 meV per atom in nine of ten, but about one magnetic run in fifty ended in another state."}, "notes": ["A learned potential took the relaxation's first steps, and DFT finished it. No distortion of lower symmetry was looked for, except any that an order of spins or orbitals brings, so the crystal may be unstable against one.", "The hull is built from a list of measured and predicted phases of these elements, in the same method. Most of those were relaxed by a learned potential and then loosely by DFT, which in a few left the potential's cell as it was.", "The energies of the metals with a U, and of O₂, F₂ and Cl₂, each have a shift that is fitted to measured formation enthalpies.", "A label such as Cs1 counts that element's sites, in the structure's order.", "The formation energy is relative to bcc Cs, Mo's fitted energy and Cl₂'s fitted energy.", "Our list of phases has no other structure of this formula, so none was compared.", "r²SCAN+U+rVV10 can choose the wrong magnetic order, or give one to a crystal that really has none."], "caution": "Some of these results are doubtful; see the notes after them.", "values": {"formation_energy_eV_per_atom": -1.905, "energy_above_hull_meV_per_atom": 56, "band_gap_eV": 3.92, "gap_is_direct": false, "least_direct_gap_eV": 3.93, "density_g_per_cm3": 2.97, "volume_Å3_per_atom": 39.51, "magnetic_order": "ferromagnetic", "kind_of_order_is_decided_in_this_method": false, "net_moment_μB_per_formula_unit": 3.0, "dimensions_of_bonding": 3, "is_polar": false, "nearest_neighbours_Å": {"Mo–Cl": 2.49, "Cs–Cl": 3.38}, "neighbours": {"Cs1": "6 Cl at 3.45 Å", "Cs2": "6 Cl (3 at 3.38 and 3 at 3.46 Å)", "Mo": "6 Cl at 2.49 Å [MoCl₆ octahedron]", "Cl": "1 Mo at 2.49 Å and 3 Cs (1 at 3.38, 1 at 3.45 and 1 at 3.46 Å)"}, "lowest_mixture_of_other_formulas": [{"formula": "Cs3Mo2Cl9", "space_group": "P6_3/mmc", "share_of_atoms": 0.7, "formation_energy_eV_per_atom": -1.822, "structure_is_from": "the Materials Project"}, {"formula": "CsCl", "space_group": "Pm-3m", "share_of_atoms": 0.3, "formation_energy_eV_per_atom": -2.285, "structure_is_from": "the Materials Project"}], "energy_above_that_mixture_meV_per_atom": 56}, "structure": {"cell": {"a": 8.258, "c": 13.38}, "sites": [["Cs", "2a", 0, 0, 0.25], ["Cs", "4f", "1/3", "2/3", 0.567], ["Mo", "2c", "1/3", "2/3", 0.25], ["Cl", "12i", 0.0919, 0.4175, 0.1424]], "relaxed_in": "r²SCAN+U+rVV10 (U = 2.7 eV on Mo)", "before_relaxation": {"source": "a guess, made by putting other elements into another crystal's structure, and relaxing or resizing it with learned potentials", "space_group": "P-31c", "cell": {"a": 8.171, "c": 14.005}, "sites": [["Cs", "2a", 0, 0, 0.25], ["Cs", "4f", "1/3", "2/3", 0.5564], ["Mo", "2c", "1/3", "2/3", 0.25], ["Cl", "12i", 0.0919, 0.4218, 0.1485]]}}, "notes_on_the_results": {"notes": ["Another state ties with parallel spins, which are shown by convention.", "The magnetic order is undecided, since the lowest states are too close to rank with confidence. The spins lie 8.2 Å or more apart and hardly couple, so they would be paramagnetic at all but the lowest temperatures.", "The gap depends on the order: in r²SCAN+U+rVV10 and on the same k-points, another state, with opposed spins and no net moment, has a gap that is 0.10 eV wider.", "Occupations of the d shells' natural orbitals, out of 1 for each spin, with U = 2.7 eV on Mo: Mo, majority 0.99 × 3, 0.34 × 2 and minority 0.28 × 2, 0.09 × 3.", "The band gap is indirect, from a point near k = (0.6, −0.2, 0.22) to a point near k = (0.66, −0.33, 0.47). At their nearest, the two edges' k-points lie 0.15 Å⁻¹ apart. Both edges of the gap belong to the majority spin. The least direct gap within one spin lies at a point near k = (0.66, −0.33, 0.35). Here k is in the reciprocal axes of the conventional cell.", "The gap in r²SCAN+U+rVV10 may be too narrow, but a U on Mo or W can also open a gap in a crystal that is really a metal."]}, "run_times": {"relaxation_and_ground_state": ["The learned potential PET-MAD, first guess at the structure, which DFT may not use (20 atoms): 16 s on 4 vCPUs (AMD EPYC).", "r²SCAN+U+rVV10 single point, 3 runs (20 atoms, spin-polarised): from 16 s to 39 s (both of those: 12 k-points, light settings) on 4 vCPUs (Intel Xeon), summing to 85 s.", "r²SCAN+U+rVV10 single point, 4 runs (spin-polarised, light settings): from 10 s to 16 s (both of those: 40 atoms, 6 k-points) on 16 vCPUs (Intel Xeon), summing to 51 s.", "r²SCAN+U+rVV10 relaxation, 3 runs (20 atoms, spin-polarised): from 22 s (18 k-points, 5 steps) to 52 s (75 k-points, 2 steps) on 16 vCPUs (Intel Xeon), summing to 97 s.", "r²SCAN+U+rVV10 single point (20 atoms, 12 k-points, light settings): 53 s on 4 vCPUs (Intel Xeon).", "r²SCAN+U+rVV10 single point with band energies, 3 runs (20 atoms, 75 k-points, spin-polarised): from 35 s (bands at 31 k-points) to 72 s (bands at 42 k-points) on 16 vCPUs (Intel Xeon), summing to 2.5 min.", "Together these used 90 vCPU-minutes."]}}